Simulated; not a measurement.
{"material": "amorphous Ga₂₈Sb₁₂Se₆₀", "family": "infrared chalcogenide glasses", "design": {"base": "Se", "second": "Sb", "second_percent": 12, "third": "Ga", "third_percent": 28, "fourth": null, "fourth_percent": 0}, "nominal_atomic_percent": {"Ga": 28.0, "Sb": 12.0, "Se": 60.0}, "method": "A learned potential (a NEP) cooled 6 melts of about 100 atoms (starting temperature 1200 K) at 0.7 K/ps, under 0.3 GPa, and another, PET-MAD, annealed them. r²SCAN+rVV10 then relaxed each glass's atoms and volume at 0 K. The melts were cooled under a load, which was chosen to bring six trial glasses near their measured densities. So fast a quench leaves more disorder than a real glass has, and the composition may really crystallise or unmix. VASP then calculated the cells in r²SCAN+rVV10 at one k-point, without spin. A cell counts as relaxed if no force is over 0.15 eV/Å. A learned potential proposes how the ions follow a strain or a field, and directions in which it slides are pinned. That can leave one cell's modulus a fifth too high. The moduli are Voigt's averages, an upper bound. Neighbours are counted within 0.4 Å of the sum of their covalent radii but not across four-membered rings, and their means are over the atoms. The mean bond length averages each kind of bond's median. The formation energy is from the elements' crystals and molecules, whose runs had their own cutoff and k-meshes, with no correction. The electrons' responses are plain r²SCAN's. The spectrum is of independent electrons on a finer mesh, with the empty bands raised by HSE06's shift. Tauc's line is fitted where α is 100,000 to 400,000 per cm. The index is at 1550 nm, from that spectrum alone. The index leaves out the defects' absorption, below the Tauc gap or under 0.25 eV in r²SCAN. A nearly gapless cell's index can be a fifth from the others'.", "check_against_measurements": {"summary": "Against measurements on chalcogenide films and glasses, this method's mean error, and its root-mean-square error in a change, were: density 3% low and 4% (32 cases, and 1 with no value); Young's modulus 14% low and 20% (32 cases); index 7% high and 11% (18 cases); dielectric constant κ 4% high and 24% (8 cases, and 2 with no value); Tauc gap 22% low and 29% (27 cases). Over amorphous materials of all sorts, they were 1% high and 2% for 50 bond lengths, and 1% high and 13% for 53 coordination numbers. Between like materials the Tauc gap did no better than predicting no change. There were too few cases to judge dielectric constant κ. No formation energy or thermal conductivity was compared.", "properties": {"density": {"bar": "met", "least_change_taken_as_resolved": "10%"}, "Young's modulus": {"bar": "missed, with an error in a change of 20%, against a bar of 13% and 44% for predicting no change", "least_change_taken_as_resolved": "22%"}, "refractive index": {"bar": "missed, with an error in a change of 11%, against a bar of 3.5% and 22% for predicting no change", "least_change_taken_as_resolved": "13%"}, "mean bond length": {"bar": "missed, with an error in a change of 2.7% among films, against a bar of 2% and 22% for predicting no change", "least_change_taken_as_resolved": "4%"}, "mean coordination number": {"bar": "missed, with an error in a change of 13% (15% among films), against a bar of 10% and 69% for predicting no change", "least_change_taken_as_resolved": "17%"}}, "failed": {"Tauc gap, between like materials": "an error in a change of 29%, against a bar of 9% and 24% for predicting no change"}}, "remarks": ["Tauc's line is fitted to the cells' mean r²SCAN spectrum of independent electrons, raised by that much, where α is 100,000 to 400,000 cm⁻¹."], "density_g_per_cm3": {"mean": 4.874, "standard_error": 0.012, "cells": 6}, "youngs_modulus_gpa": {"mean": 29.892, "standard_error": 0.857, "cells": 6}, "refractive_index": {"mean": 2.751, "standard_error": 0.016, "cells": 4}, "static_dielectric_constant": {"mean": 15.805, "standard_error": 0.657, "cells": 2}, "tauc_gap_ev": {"mean": 1.699, "standard_error": 0.07, "cells": 4}, "mean_coordination": {"mean": 3.027, "standard_error": 0.012, "cells": 6}, "mean_bond_length_angstrom": {"mean": 2.496, "standard_error": 0.002, "cells": 6}, "formation_energy_ev_per_atom": {"mean": -0.479, "standard_error": 0.004, "cells": 6}, "reuss_lower_bound_on_youngs_modulus_gpa": 28.253, "neighbours": {"Ga": {"Se": {"number": 3.988, "median_distance_angstrom": 2.431}}, "Sb": {"Ga": {"number": 0.028, "median_distance_angstrom": 2.747}, "Sb": {"number": 0.083, "median_distance_angstrom": 2.998}, "Se": {"number": 3.194, "median_distance_angstrom": 2.68}}, "Se": {"Ga": {"number": 1.861, "median_distance_angstrom": 2.431}, "Sb": {"number": 0.639, "median_distance_angstrom": 2.68}}}, "spectrum": {"note": "Near and below the gap it includes the defect states that so fast a quench leaves.", "photon_energy_ev": [0.7, 1.2, 1.7, 2.2, 2.7, 3.2, 3.7, 4.2, 4.7], "epsilon_2": [3.67, 0.691, 0.459, 1.794, 4.127, 6.769, 8.496, 9.429, 9.377]}, "notes_on_the_results": {"remarks": ["Cell 1 gave no response to a field. Its gap in r²SCAN is under 0.25 eV, which is too narrow for a finite field.", "Cell 2 gave no response to a field. Its gap in r²SCAN is under 0.25 eV, which is too narrow for a finite field.", "HSE06's highest filled and lowest empty levels at Γ, which may be a defect's, lie 0.36, 0.22, 1.70, 1.73 eV apart in the cells. It puts the six levels on each side of the gap 0.44 eV further apart, on average, than r²SCAN does.", "The cells' own indices are 2.709, 2.748, 2.782, 2.765, and those cells' mean density is 4.891 g/cm³."]}, "run_times": ["melt and quench on a learned NEP in LAMMPS, and an anneal on PET-MAD-S 1.6, 6 runs (100 atoms): 1,155 to 1,335 s each on 4 vCPUs (AMD EPYC).", "r²SCAN+rVV10 relaxation in VASP, 6 runs (100 atoms): 432 to 962 s each on 16 vCPUs (AMD EPYC, Intel Xeon).", "r²SCAN response to a field in VASP, with no result, 2 runs: 63 to 110 s each on 16 vCPUs (AMD EPYC, Intel Xeon).", "r²SCAN+rVV10 elastic constants in VASP, 6 runs (100 atoms): 596 to 1,116 s each on 16 vCPUs (AMD EPYC, Intel Xeon).", "HSE06 levels in VASP, 4 runs (100 atoms): 125 to 223 s each on 16 vCPUs (AMD EPYC, Intel Xeon).", "r²SCAN optical spectrum in VASP, 4 runs (100 atoms): 480 to 650 s each on 16 vCPUs (AMD EPYC, Intel Xeon).", "r²SCAN response to a field in VASP, 2 runs (100 atoms): 926 to 1,250 s each on 16 vCPUs (AMD EPYC, Intel Xeon).", "r²SCAN+rVV10 force constants in VASP, 2 runs (100 atoms): 603 to 1,141 s each on 16 vCPUs (AMD EPYC, Intel Xeon)."]}